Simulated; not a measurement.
{"formula": "Hf2NbC3", "space_group": "P-3m1", "property": "surface energy and work function", "of": {"face": "(1 0 -1 1)", "termination": "half a plane of Nb, with C at 0.46 Å beneath it as cut"}, "method": {"name": "r²SCAN on a slab", "program": "dft", "known_error": "In our r²SCAN tests, work functions were 0.2 eV too low on average and up to 0.7 (37 faces of 16 crystals), and five elements' mean surface energies within 21% of measurement; compounds' are untested."}, "notes": ["The surface stress is rough: in our test on one face of a metal, it went from 0.8 to 1.9 N/m with the mesh and the thickness.", "The cut leaves half of one plane on each side, and a face that ends in a whole plane can have very different values.", "The cut breaks 22.0 Hf–Hf (3.24 to 3.27 Å), 14.7 Hf–C (2.30 to 2.31 Å), 11.0 Hf–Nb (3.23 Å), 11.0 Nb–C (2.26 Å) and 11.0 Nb–Nb (3.24 Å) bonds per nm², for the two new faces together.", "The slab is bare and stoichiometric. A learned potential (PET-OMat) chose its cut and starting positions, from which r²SCAN relaxed it. A reconstruction may have been missed, and no other thickness was tried.", "The values leave out spin–orbit coupling."], "values": {"surface_energy_J_per_m2": 2.59, "work_function_eV": 2.94, "tensile_surface_stress_averaged_over_directions_N_per_m": 1.0, "outer_atoms_move_out_from_slab_middle_A": {"Nb": -0.2}}, "structure": {"cell": {"a": 3.24, "c": 7.945}, "sites": [["Hf", "2d", "1/3", "2/3", 0.3312], ["Nb", "1a", 0, 0, 0], ["C", "1b", 0, 0, 0.5], ["C", "2d", "1/3", "2/3", 0.8394]], "relaxed_in": "r²SCAN", "starting_structure": "a calculated one from the Open Quantum Materials Database", "slab": {"atoms": 60, "thickness_A": 13.2, "surface_cell": {"a": 6.48, "b": 8.58, "gamma": 79.1}}}, "ground_state": {"method": "r²SCAN", "program": "dft", "energy_above_hull_meV_per_atom": 0, "magnetic_order": "none"}, "notes_on_the_results": {"notes": ["Another cut of this face gives 2.84 J/m², as the mean of its two sides."]}, "run_times": {"this_property": ["The learned potential PET-OMat, first guess at the structure, which DFT may not use (6 atoms): 8 s on 4 vCPUs (Intel Xeon).", "The learned potential PET-OMat, screening and relaxations of candidate slabs, 3 runs (at most 112 atoms): from 40 s (1 face) to 2.4 min (14 faces) on 16 vCPUs (AMD EPYC), summing to 3.9 min.", "r²SCAN relaxation in a fixed cell (30 atoms, 48 k-points, cell with vacuum, 6 steps): 1.7 min on 4 vCPUs (Intel Xeon 6975P-C).", "r²SCAN single point (30 atoms, 102 k-points, cell with vacuum): 4 s on one H100 GPU.", "r²SCAN single point (6 atoms, 2,958 k-points): 2.1 min on 4 vCPUs (Intel Xeon).", "r²SCAN relaxation in a fixed cell, 3 runs (cell with vacuum): from 27 s (24 atoms, 84 k-points, 5 steps) to 1.9 min (30 atoms, 60 k-points, 6 steps) on 16 vCPUs (AMD EPYC), summing to 3.9 min.", "r²SCAN single point, 5 runs: from 29 s (24 atoms, 170 k-points, cell with vacuum) to 1.9 min (60 atoms, 63 k-points, cell with vacuum) on 16 vCPUs (AMD EPYC), summing to 5.2 min.", "r²SCAN single point (6 atoms, 2,975 k-points): 74 s on 4 vCPUs (AMD EPYC).", "Together these used 3.8 vCPU-hours and 4 s of an H100.", "These runs were for 4 cuts of its faces together."]}}